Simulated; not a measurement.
{"formula": "Tl3MoO3F3", "space_group": "R3", "property": "spin–orbit splittings at the band edges", "method": {"name": "r²SCAN with spin–orbit coupling", "program": "dft", "known_error": "In our tests on 11 semiconductors with no atom heavier than tellurium, r²SCAN's split-off energies were typically 5% under the measured ones (in Carrier and Wei, arXiv:cond-mat/0403409), while its gaps are usually too narrow, and its spin splittings have had only one test against measurement (Sakano et al., arXiv:1205.3005)."}, "notes": ["The bands, and so the gap, were made self-consistent with spin–orbit coupling, with no atom moved.", "Coordinates of k are in the reciprocal axes of the conventional cell.", "The remaining notes are on the crystal's structure and ground state.", "In a wide-gap oxide of Ti, V, Nb, Ta, Mo or W, the gap in r²SCAN is typically 0 to 15% below the measured edge of absorption, by our tests.", "With spin–orbit coupling a gap in r²SCAN is usually too narrow, so it needn't be nearer the real one than the gap without."], "structure": {"cell": {"a": 6.492, "c": 15.111}, "sites": [["Tl", "3a", 0, 0, 0], ["Tl", "3a", 0, 0, 0.2403], ["Tl", "3a", 0, 0, 0.4963], ["Mo", "3a", 0, 0, 0.7464], ["O", "9b", 0.062, 0.4597, 0.4624], ["F", "9b", 0.1281, 0.7091, 0.3141]], "relaxed_in": "r²SCAN", "starting_structure": "a calculated one from the Open Quantum Materials Database"}, "values": {"r²SCAN_gap_without_the_coupling_eV": 3.34, "r²SCAN_gap_with_the_coupling_eV": 3.17, "valence_top_at": "Γ", "conduction_bottom_at": "near k = (0, 0, 0.94)", "valence_spin_splitting_meV": 0, "valence_spin_splitting_coefficient_α_eV_Å": "under 0.05", "conduction_spin_splitting_meV": 260}, "ground_state": {"method": "r²SCAN", "program": "dft", "energy_above_hull_meV_per_atom": 0, "magnetic_order": "none"}, "notes_on_the_results": {"notes": ["Without the coupling, neither edge is a threefold level that lies clear of the other bands, so no split-off energy is given.", "Spins at the valence edge: the band's two branches lie within 1 meV of each other. Near Γ they have no splitting that is linear in k, or one with a coefficient under 0.05 eV Å. The fit gives about 0.013, which is too small to be resolved here.", "Spins at the conduction edge: the band's two branches lie 263 meV apart, with their spins along [0 0 1]. The edge is a valley away from the k-points at which time reversal makes them meet, so it has no linear coefficient. Of such points the band comes nearest to the edge at the zone-boundary point k = (0, 0.5, 1), 83 meV higher, near which its branches part by 2αk, with α of 0.44 eV Å roughly along [1 1 0], 0.17 along [3 −2 1], and 0.09 at right angles to both."]}, "run_times": {"this_property": ["r²SCAN+SOC single point with band energies (10 atoms, 4×4×4 k-mesh, with a search for the band edges over many further k-points): 17 s on 16 vCPUs (Intel Xeon)."]}}